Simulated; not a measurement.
{"formula": "La2O2(CO3)", "space_group": "C2/c", "property": "shifts of the vibrations at Γ with pressure", "method": {"name": "harmonic modes at Γ, from force constants by perturbation theory in r²SCAN, in cells with 2% less and more volume, with the shape and atoms relaxed", "program": "The DFT code, with our own scripts for the modes and their slopes", "known_error": "In our tests on 14 insulators without moments, half of 62 measured slopes, all under 10 cm⁻¹ per GPa, were met within 0.4, and nine in ten within 1.1."}, "notes": ["A Grüneisen parameter is −d ln ν/d ln V, and a slope is that times the frequency over the bulk modulus, both at zero pressure and 0 K.", "In our tests, two codes' Grüneisen parameters differed by up to 0.15 for lines above 170 cm⁻¹, and mostly by up to 0.4 for those from 90 to 150, and none under 90 was compared. For a line near 90 cm⁻¹ that pressure softens fast, they were −5.9 and −4.4.", "Polar modes are taken at their transverse frequencies.", "The cell's angles change too, so the axes' changes needn't add up to the volume's.", "The remaining notes are on the crystal's structure and ground state.", "The gap in r²SCAN is typically 20 to 30% too narrow, by our tests."], "values": {"highest_mode_slope_cm-1_per_GPa": 5.5, "highest_mode_gruneisen_parameter": 0.4, "least_gruneisen_parameter_of_modes_from_50_cm-1": -4.5, "modes": [{"frequency_cm-1": 51, "symmetry": "Au", "allowed_in": "infrared", "gruneisen_parameter": 1.7, "slope_cm-1_per_GPa": 0.7, "kinetic_energy_and_motion": "La 90%"}, {"frequency_cm-1": 51, "symmetry": "Bu", "allowed_in": "infrared", "gruneisen_parameter": 1.6, "slope_cm-1_per_GPa": 0.7, "kinetic_energy_and_motion": "La 90%"}, {"frequency_cm-1": 73, "symmetry": "Bg", "allowed_in": "Raman", "gruneisen_parameter": -4.5, "slope_cm-1_per_GPa": -2.8, "kinetic_energy_and_motion": "O 92%; turns CO₃ groups"}, {"frequency_cm-1": 73, "symmetry": "Bu", "allowed_in": "infrared", "gruneisen_parameter": -4.5, "slope_cm-1_per_GPa": -2.8, "kinetic_energy_and_motion": "O 92%; turns CO₃ groups"}, {"frequency_cm-1": 82, "symmetry": "Ag", "allowed_in": "Raman", "gruneisen_parameter": 0.5, "slope_cm-1_per_GPa": 0.3, "kinetic_energy_and_motion": "La 74%, O 21%"}, {"frequency_cm-1": 82, "symmetry": "Bg", "allowed_in": "Raman", "gruneisen_parameter": 0.5, "slope_cm-1_per_GPa": 0.3, "kinetic_energy_and_motion": "La 75%, O 21%"}, {"frequency_cm-1": 91, "symmetry": "Bg", "allowed_in": "Raman", "gruneisen_parameter": 1.9, "slope_cm-1_per_GPa": 1.5, "kinetic_energy_and_motion": "La 87%"}, {"frequency_cm-1": 92, "symmetry": "Ag", "allowed_in": "Raman", "gruneisen_parameter": 1.8, "slope_cm-1_per_GPa": 1.4, "kinetic_energy_and_motion": "La 89%"}, {"frequency_cm-1": 103, "symmetry": "Au", "allowed_in": "infrared", "gruneisen_parameter": 1.8, "slope_cm-1_per_GPa": 1.6, "kinetic_energy_and_motion": "La 78%, O 22%"}, {"frequency_cm-1": 104, "symmetry": "Bu", "allowed_in": "infrared", "gruneisen_parameter": 1.6, "slope_cm-1_per_GPa": 1.4, "kinetic_energy_and_motion": "La 76%, O 24%"}, {"frequency_cm-1": 105, "symmetry": "Bg", "allowed_in": "Raman", "gruneisen_parameter": 1.2, "slope_cm-1_per_GPa": 1.1, "kinetic_energy_and_motion": "La 84%, O 16%"}, {"frequency_cm-1": 106, "symmetry": "Ag", "allowed_in": "Raman", "gruneisen_parameter": 1.3, "slope_cm-1_per_GPa": 1.2, "kinetic_energy_and_motion": "La 84%, O 15%"}, {"frequency_cm-1": 110, "symmetry": "Au", "allowed_in": "infrared", "gruneisen_parameter": 0.1, "slope_cm-1_per_GPa": 0.1, "kinetic_energy_and_motion": "O 51%, La 43%"}, {"frequency_cm-1": 110, "symmetry": "Ag", "allowed_in": "Raman", "gruneisen_parameter": 0.2, "slope_cm-1_per_GPa": 0.2, "kinetic_energy_and_motion": "O 48%, La 46%"}, {"frequency_cm-1": 112, "symmetry": "Bu", "allowed_in": "infrared", "gruneisen_parameter": 0.5, "slope_cm-1_per_GPa": 0.5, "kinetic_energy_and_motion": "La 51%, O 43%"}, {"frequency_cm-1": 113, "symmetry": "Bg", "allowed_in": "Raman", "gruneisen_parameter": 0.6, "slope_cm-1_per_GPa": 0.6, "kinetic_energy_and_motion": "La 57%, O 38%"}, {"frequency_cm-1": 123, "symmetry": "Bu", "allowed_in": "infrared", "gruneisen_parameter": 0.9, "slope_cm-1_per_GPa": 1.0, "kinetic_energy_and_motion": "La 58%, O 38%"}, {"frequency_cm-1": 123, "symmetry": "Ag", "allowed_in": "Raman", "gruneisen_parameter": 1.1, "slope_cm-1_per_GPa": 1.2, "kinetic_energy_and_motion": "La 71%, O 26%"}, {"frequency_cm-1": 124, "symmetry": "Au", "allowed_in": "infrared", "gruneisen_parameter": 1.2, "slope_cm-1_per_GPa": 1.3, "kinetic_energy_and_motion": "La 72%, O 25%"}, {"frequency_cm-1": 124, "symmetry": "Bg", "allowed_in": "Raman", "gruneisen_parameter": 1.1, "slope_cm-1_per_GPa": 1.2, "kinetic_energy_and_motion": "La 61%, O 36%"}, {"frequency_cm-1": 126, "symmetry": "Au", "allowed_in": "infrared", "gruneisen_parameter": 1.4, "slope_cm-1_per_GPa": 1.6, "kinetic_energy_and_motion": "La 85%"}, {"frequency_cm-1": 130, "symmetry": "Bg", "allowed_in": "Raman", "gruneisen_parameter": 1.7, "slope_cm-1_per_GPa": 1.9, "kinetic_energy_and_motion": "La 71%, O 26%"}, {"frequency_cm-1": 130, "symmetry": "Au", "allowed_in": "infrared", "gruneisen_parameter": 1.8, "slope_cm-1_per_GPa": 2.0, "kinetic_energy_and_motion": "La 82%, O 17%"}, {"frequency_cm-1": 133, "symmetry": "Bg", "allowed_in": "Raman", "gruneisen_parameter": 1.3, "slope_cm-1_per_GPa": 1.5, "kinetic_energy_and_motion": "La 64%, O 32%"}, {"frequency_cm-1": 137, "symmetry": "Ag", "allowed_in": "Raman", "gruneisen_parameter": 2.0, "slope_cm-1_per_GPa": 2.4, "kinetic_energy_and_motion": "La 85%"}, {"frequency_cm-1": 137, "symmetry": "Bu", "allowed_in": "infrared", "gruneisen_parameter": 2.2, "slope_cm-1_per_GPa": 2.6, "kinetic_energy_and_motion": "La 83%, O 16%"}, {"frequency_cm-1": 144, "symmetry": "Au", "allowed_in": "infrared", "gruneisen_parameter": 1.5, "slope_cm-1_per_GPa": 1.9, "kinetic_energy_and_motion": "O 79%, C 17%; shifts CO₃ groups"}, {"frequency_cm-1": 144, "symmetry": "Ag", "allowed_in": "Raman", "gruneisen_parameter": 1.5, "slope_cm-1_per_GPa": 1.8, "kinetic_energy_and_motion": "O 75%, C 16%; shifts CO₃ groups"}, {"frequency_cm-1": 148, "symmetry": "Bu", "allowed_in": "infrared", "gruneisen_parameter": 1.8, "slope_cm-1_per_GPa": 2.3, "kinetic_energy_and_motion": "O 55%, La 40%"}, {"frequency_cm-1": 151, "symmetry": "Bg", "allowed_in": "Raman", "gruneisen_parameter": 2.0, "slope_cm-1_per_GPa": 2.7, "kinetic_energy_and_motion": "O 59%, La 31%"}, {"frequency_cm-1": 151, "symmetry": "Au", "allowed_in": "infrared", "gruneisen_parameter": 1.9, "slope_cm-1_per_GPa": 2.4, "kinetic_energy_and_motion": "O 61%, La 31%"}, {"frequency_cm-1": 152, "symmetry": "Ag", "allowed_in": "Raman", "gruneisen_parameter": 2.1, "slope_cm-1_per_GPa": 2.8, "kinetic_energy_and_motion": "O 47%, La 44%"}, {"frequency_cm-1": 154, "symmetry": "Bg", "allowed_in": "Raman", "gruneisen_parameter": 1.8, "slope_cm-1_per_GPa": 2.4, "kinetic_energy_and_motion": "O 63%, La 32%"}, {"frequency_cm-1": 155, "symmetry": "Au", "allowed_in": "infrared", "gruneisen_parameter": 2.0, "slope_cm-1_per_GPa": 2.7, "kinetic_energy_and_motion": "O 60%, La 32%"}, {"frequency_cm-1": 156, "symmetry": "Ag", "allowed_in": "Raman", "gruneisen_parameter": 1.7, "slope_cm-1_per_GPa": 2.3, "kinetic_energy_and_motion": "O 64%, La 31%"}, {"frequency_cm-1": 156, "symmetry": "Bu", "allowed_in": "infrared", "gruneisen_parameter": 1.8, "slope_cm-1_per_GPa": 2.5, "kinetic_energy_and_motion": "O 60%, La 34%"}, {"frequency_cm-1": 158, "symmetry": "Bu", "allowed_in": "infrared", "gruneisen_parameter": 2.1, "slope_cm-1_per_GPa": 2.9, "kinetic_energy_and_motion": "La 50%, O 44%"}, {"frequency_cm-1": 160, "symmetry": "Ag", "allowed_in": "Raman", "gruneisen_parameter": 2.1, "slope_cm-1_per_GPa": 3.0, "kinetic_energy_and_motion": "La 61%, O 33%"}, {"frequency_cm-1": 162, "symmetry": "Bu", "allowed_in": "infrared", "gruneisen_parameter": 1.5, "slope_cm-1_per_GPa": 2.1, "kinetic_energy_and_motion": "O 52%, La 45%"}, {"frequency_cm-1": 163, "symmetry": "Au", "allowed_in": "infrared", "gruneisen_parameter": 2.3, "slope_cm-1_per_GPa": 3.3, "kinetic_energy_and_motion": "La 81%, O 16%"}, {"frequency_cm-1": 163, "symmetry": "Bg", "allowed_in": "Raman", "gruneisen_parameter": 2.3, "slope_cm-1_per_GPa": 3.3, "kinetic_energy_and_motion": "La 81%, O 16%"}, {"frequency_cm-1": 174, "symmetry": "Bg", "allowed_in": "Raman", "gruneisen_parameter": 1.76, "slope_cm-1_per_GPa": 2.7, "kinetic_energy_and_motion": "La 71%, O 28%"}, {"frequency_cm-1": 180, "symmetry": "Ag", "allowed_in": "Raman", "gruneisen_parameter": 1.89, "slope_cm-1_per_GPa": 3.0, "kinetic_energy_and_motion": "La 85%"}, {"frequency_cm-1": 180, "symmetry": "Bu", "allowed_in": "infrared", "gruneisen_parameter": 1.86, "slope_cm-1_per_GPa": 2.9, "kinetic_energy_and_motion": "La 84%"}, {"frequency_cm-1": 181, "symmetry": "Au", "allowed_in": "infrared", "gruneisen_parameter": 1.9, "slope_cm-1_per_GPa": 3.0, "kinetic_energy_and_motion": "La 88%"}, {"frequency_cm-1": 181, "symmetry": "Bg", "allowed_in": "Raman", "gruneisen_parameter": 1.8, "slope_cm-1_per_GPa": 2.9, "kinetic_energy_and_motion": "La 83%, O 15%"}, {"frequency_cm-1": 182, "symmetry": "Ag", "allowed_in": "Raman", "gruneisen_parameter": 1.9, "slope_cm-1_per_GPa": 3.0, "kinetic_energy_and_motion": "La 94%"}, {"frequency_cm-1": 183, "symmetry": "Au", "allowed_in": "infrared", "gruneisen_parameter": 1.86, "slope_cm-1_per_GPa": 3.0, "kinetic_energy_and_motion": "La 90%"}, {"frequency_cm-1": 188, "symmetry": "Bu", "allowed_in": "infrared", "gruneisen_parameter": 1.85, "slope_cm-1_per_GPa": 3.0, "kinetic_energy_and_motion": "La 74%, O 25%"}, {"frequency_cm-1": 197, "symmetry": "Bg", "allowed_in": "Raman", "gruneisen_parameter": 1.55, "slope_cm-1_per_GPa": 2.6, "kinetic_energy_and_motion": "O 57%, La 43%"}, {"frequency_cm-1": 203, "symmetry": "Ag", "allowed_in": "Raman", "gruneisen_parameter": 1.28, "slope_cm-1_per_GPa": 2.3, "kinetic_energy_and_motion": "La 93%"}, {"frequency_cm-1": 232, "symmetry": "Au", "allowed_in": "infrared", "gruneisen_parameter": 2.53, "slope_cm-1_per_GPa": 5.1, "kinetic_energy_and_motion": "O 87%; stretches La–O"}, {"frequency_cm-1": 233, "symmetry": "Bg", "allowed_in": "Raman", "gruneisen_parameter": 2.49, "slope_cm-1_per_GPa": 5.1, "kinetic_energy_and_motion": "O 82%; stretches La–O"}, {"frequency_cm-1": 233, "symmetry": "Bu", "allowed_in": "infrared", "gruneisen_parameter": 2.52, "slope_cm-1_per_GPa": 5.1, "kinetic_energy_and_motion": "O 83%; stretches La–O"}, {"frequency_cm-1": 234, "symmetry": "Ag", "allowed_in": "Raman", "gruneisen_parameter": 2.51, "slope_cm-1_per_GPa": 5.1, "kinetic_energy_and_motion": "O 87%; stretches La–O"}, {"frequency_cm-1": 237, "symmetry": "Bu", "allowed_in": "infrared", "gruneisen_parameter": 2.59, "slope_cm-1_per_GPa": 5.3, "kinetic_energy_and_motion": "O 83%; shifts CO₃ groups"}, {"frequency_cm-1": 237, "symmetry": "Bg", "allowed_in": "Raman", "gruneisen_parameter": 2.56, "slope_cm-1_per_GPa": 5.3, "kinetic_energy_and_motion": "O 84%; stretches La–O"}, {"frequency_cm-1": 243, "symmetry": "Au", "allowed_in": "infrared", "gruneisen_parameter": 2.99, "slope_cm-1_per_GPa": 6.3, "kinetic_energy_and_motion": "O 96%; stretches La–O"}, {"frequency_cm-1": 245, "symmetry": "Bg", "allowed_in": "Raman", "gruneisen_parameter": 2.98, "slope_cm-1_per_GPa": 6.4, "kinetic_energy_and_motion": "O 95%; stretches La–O"}, {"frequency_cm-1": 245, "symmetry": "Bu", "allowed_in": "infrared", "gruneisen_parameter": 3.08, "slope_cm-1_per_GPa": 6.6, "kinetic_energy_and_motion": "O 96%; stretches La–O"}, {"frequency_cm-1": 247, "symmetry": "Ag", "allowed_in": "Raman", "gruneisen_parameter": 3.13, "slope_cm-1_per_GPa": 6.7, "kinetic_energy_and_motion": "O 97%; stretches La–O"}, {"frequency_cm-1": 254, "symmetry": "Ag", "allowed_in": "Raman", "gruneisen_parameter": 1.98, "slope_cm-1_per_GPa": 4.4, "kinetic_energy_and_motion": "O 91%; stretches La–O"}, {"frequency_cm-1": 257, "symmetry": "Bu", "allowed_in": "infrared", "gruneisen_parameter": 2.3, "slope_cm-1_per_GPa": 5.2, "kinetic_energy_and_motion": "O 86%; stretches La–O"}, {"frequency_cm-1": 257, "symmetry": "Au", "allowed_in": "infrared", "gruneisen_parameter": 1.99, "slope_cm-1_per_GPa": 4.5, "kinetic_energy_and_motion": "O 92%; stretches La–O"}, {"frequency_cm-1": 259, "symmetry": "Bg", "allowed_in": "Raman", "gruneisen_parameter": 2.31, "slope_cm-1_per_GPa": 5.2, "kinetic_energy_and_motion": "O 88%; stretches La–O"}, {"frequency_cm-1": 262, "symmetry": "Bu", "allowed_in": "infrared", "gruneisen_parameter": 2.54, "slope_cm-1_per_GPa": 5.8, "kinetic_energy_and_motion": "O 76%, La 16%; stretches La–O"}, {"frequency_cm-1": 266, "symmetry": "Ag", "allowed_in": "Raman", "gruneisen_parameter": 1.85, "slope_cm-1_per_GPa": 4.3, "kinetic_energy_and_motion": "O 92%; stretches La–O"}, {"frequency_cm-1": 267, "symmetry": "Au", "allowed_in": "infrared", "gruneisen_parameter": 1.88, "slope_cm-1_per_GPa": 4.4, "kinetic_energy_and_motion": "O 92%; stretches La–O"}, {"frequency_cm-1": 273, "symmetry": "Bu", "allowed_in": "infrared", "gruneisen_parameter": 2.58, "slope_cm-1_per_GPa": 6.1, "kinetic_energy_and_motion": "O 88%; stretches La–O"}, {"frequency_cm-1": 274, "symmetry": "Au", "allowed_in": "infrared", "gruneisen_parameter": 2.65, "slope_cm-1_per_GPa": 6.3, "kinetic_energy_and_motion": "O 88%; stretches La–O"}, {"frequency_cm-1": 280, "symmetry": "Bg", "allowed_in": "Raman", "gruneisen_parameter": 2.29, "slope_cm-1_per_GPa": 5.6, "kinetic_energy_and_motion": "O 91%; stretches La–O"}, {"frequency_cm-1": 281, "symmetry": "Ag", "allowed_in": "Raman", "gruneisen_parameter": 2.3, "slope_cm-1_per_GPa": 5.6, "kinetic_energy_and_motion": "O 91%; stretches La–O"}, {"frequency_cm-1": 293, "symmetry": "Bg", "allowed_in": "Raman", "gruneisen_parameter": 1.34, "slope_cm-1_per_GPa": 3.4, "kinetic_energy_and_motion": "O 94%; stretches La–O"}, {"frequency_cm-1": 294, "symmetry": "Bu", "allowed_in": "infrared", "gruneisen_parameter": 1.37, "slope_cm-1_per_GPa": 3.5, "kinetic_energy_and_motion": "O 95%; stretches La–O"}, {"frequency_cm-1": 297, "symmetry": "Bg", "allowed_in": "Raman", "gruneisen_parameter": 1.45, "slope_cm-1_per_GPa": 3.8, "kinetic_energy_and_motion": "O 90%; stretches La–O"}, {"frequency_cm-1": 303, "symmetry": "Bu", "allowed_in": "infrared", "gruneisen_parameter": 2.21, "slope_cm-1_per_GPa": 5.8, "kinetic_energy_and_motion": "O 94%; stretches La–O"}, {"frequency_cm-1": 303, "symmetry": "Au", "allowed_in": "infrared", "gruneisen_parameter": 2.42, "slope_cm-1_per_GPa": 6.4, "kinetic_energy_and_motion": "O 94%; stretches La–O"}, {"frequency_cm-1": 306, "symmetry": "Bu", "allowed_in": "infrared", "gruneisen_parameter": 1.62, "slope_cm-1_per_GPa": 4.3, "kinetic_energy_and_motion": "O 95%; stretches La–O"}, {"frequency_cm-1": 309, "symmetry": "Au", "allowed_in": "infrared", "gruneisen_parameter": 1.81, "slope_cm-1_per_GPa": 4.9, "kinetic_energy_and_motion": "O 95%; stretches La–O"}, {"frequency_cm-1": 312, "symmetry": "Ag", "allowed_in": "Raman", "gruneisen_parameter": 1.3, "slope_cm-1_per_GPa": 3.5, "kinetic_energy_and_motion": "O 95%; stretches La–O"}, {"frequency_cm-1": 316, "symmetry": "Bu", "allowed_in": "infrared", "gruneisen_parameter": 1.92, "slope_cm-1_per_GPa": 5.3, "kinetic_energy_and_motion": "O 97%; stretches La–O"}, {"frequency_cm-1": 316, "symmetry": "Au", "allowed_in": "infrared", "gruneisen_parameter": 1.43, "slope_cm-1_per_GPa": 3.9, "kinetic_energy_and_motion": "O 98%; stretches La–O"}, {"frequency_cm-1": 317, "symmetry": "Ag", "allowed_in": "Raman", "gruneisen_parameter": 1.31, "slope_cm-1_per_GPa": 3.6, "kinetic_energy_and_motion": "O 99%; turns CO₃ groups"}, {"frequency_cm-1": 320, "symmetry": "Au", "allowed_in": "infrared", "gruneisen_parameter": 1.51, "slope_cm-1_per_GPa": 4.2, "kinetic_energy_and_motion": "O 98%; stretches La–O"}, {"frequency_cm-1": 336, "symmetry": "Bg", "allowed_in": "Raman", "gruneisen_parameter": 1.54, "slope_cm-1_per_GPa": 4.5, "kinetic_energy_and_motion": "O 80%; stretches La–O"}, {"frequency_cm-1": 345, "symmetry": "Bg", "allowed_in": "Raman", "gruneisen_parameter": 1.87, "slope_cm-1_per_GPa": 5.6, "kinetic_energy_and_motion": "O 98%; stretches La–O"}, {"frequency_cm-1": 345, "symmetry": "Ag", "allowed_in": "Raman", "gruneisen_parameter": 1.87, "slope_cm-1_per_GPa": 5.6, "kinetic_energy_and_motion": "O 99%; stretches La–O"}, {"frequency_cm-1": 349, "symmetry": "Ag", "allowed_in": "Raman", "gruneisen_parameter": 1.78, "slope_cm-1_per_GPa": 5.4, "kinetic_energy_and_motion": "O 99%; stretches La–O"}, {"frequency_cm-1": 349, "symmetry": "Bg", "allowed_in": "Raman", "gruneisen_parameter": 1.78, "slope_cm-1_per_GPa": 5.4, "kinetic_energy_and_motion": "O 99%; stretches La–O"}, {"frequency_cm-1": 369, "symmetry": "Bu", "allowed_in": "infrared", "gruneisen_parameter": 1.31, "slope_cm-1_per_GPa": 4.2, "kinetic_energy_and_motion": "O 99%; stretches La–O"}, {"frequency_cm-1": 369, "symmetry": "Au", "allowed_in": "infrared", "gruneisen_parameter": 1.3, "slope_cm-1_per_GPa": 4.2, "kinetic_energy_and_motion": "O 99%; stretches La–O"}, {"frequency_cm-1": 370, "symmetry": "Ag", "allowed_in": "Raman", "gruneisen_parameter": 1.3, "slope_cm-1_per_GPa": 4.2, "kinetic_energy_and_motion": "O 99%; stretches La–O"}, {"frequency_cm-1": 370, "symmetry": "Bg", "allowed_in": "Raman", "gruneisen_parameter": 1.29, "slope_cm-1_per_GPa": 4.2, "kinetic_energy_and_motion": "O 99%; stretches La–O"}, {"frequency_cm-1": 383, "symmetry": "Ag", "allowed_in": "Raman", "gruneisen_parameter": 0.9, "slope_cm-1_per_GPa": 3.0, "kinetic_energy_and_motion": "O 95%; stretches La–O"}, {"frequency_cm-1": 392, "symmetry": "Bg", "allowed_in": "Raman", "gruneisen_parameter": 0.92, "slope_cm-1_per_GPa": 3.2, "kinetic_energy_and_motion": "O 87%; stretches La–O"}, {"frequency_cm-1": 419, "symmetry": "Bu", "allowed_in": "infrared", "gruneisen_parameter": 0.73, "slope_cm-1_per_GPa": 2.7, "kinetic_energy_and_motion": "O 93%; stretches La–O"}, {"frequency_cm-1": 457, "symmetry": "Au", "allowed_in": "infrared", "gruneisen_parameter": 1.16, "slope_cm-1_per_GPa": 4.6, "kinetic_energy_and_motion": "O 99%; stretches La–O"}, {"frequency_cm-1": 457, "symmetry": "Bg", "allowed_in": "Raman", "gruneisen_parameter": 1.21, "slope_cm-1_per_GPa": 4.8, "kinetic_energy_and_motion": "O 99%; stretches La–O"}, {"frequency_cm-1": 458, "symmetry": "Bu", "allowed_in": "infrared", "gruneisen_parameter": 1.21, "slope_cm-1_per_GPa": 4.8, "kinetic_energy_and_motion": "O 99%; stretches La–O"}, {"frequency_cm-1": 459, "symmetry": "Ag", "allowed_in": "Raman", "gruneisen_parameter": 1.21, "slope_cm-1_per_GPa": 4.8, "kinetic_energy_and_motion": "O 98%; stretches La–O"}, {"frequency_cm-1": 459, "symmetry": "Au", "allowed_in": "infrared", "gruneisen_parameter": 1.22, "slope_cm-1_per_GPa": 4.9, "kinetic_energy_and_motion": "O 98%; stretches La–O"}, {"frequency_cm-1": 463, "symmetry": "Bu", "allowed_in": "infrared", "gruneisen_parameter": 1.13, "slope_cm-1_per_GPa": 4.6, "kinetic_energy_and_motion": "O 98%; stretches La–O"}, {"frequency_cm-1": 464, "symmetry": "Ag", "allowed_in": "Raman", "gruneisen_parameter": 1.14, "slope_cm-1_per_GPa": 4.6, "kinetic_energy_and_motion": "O 99%; stretches La–O"}, {"frequency_cm-1": 465, "symmetry": "Bg", "allowed_in": "Raman", "gruneisen_parameter": 1.15, "slope_cm-1_per_GPa": 4.7, "kinetic_energy_and_motion": "O 98%; stretches La–O"}, {"frequency_cm-1": 521, "symmetry": "Au", "allowed_in": "infrared", "gruneisen_parameter": 0.55, "slope_cm-1_per_GPa": 2.5, "kinetic_energy_and_motion": "O 89%; stretches La–O"}, {"frequency_cm-1": 658, "symmetry": "Ag", "allowed_in": "Raman", "gruneisen_parameter": 0.18, "slope_cm-1_per_GPa": 1.1, "kinetic_energy_and_motion": "O 91%; bends CO₃ groups"}, {"frequency_cm-1": 658, "symmetry": "Au", "allowed_in": "infrared", "gruneisen_parameter": 0.18, "slope_cm-1_per_GPa": 1.1, "kinetic_energy_and_motion": "O 91%; bends CO₃ groups"}, {"frequency_cm-1": 658, "symmetry": "Bu", "allowed_in": "infrared", "gruneisen_parameter": 0.18, "slope_cm-1_per_GPa": 1.0, "kinetic_energy_and_motion": "O 91%; bends CO₃ groups"}, {"frequency_cm-1": 658, "symmetry": "Bg", "allowed_in": "Raman", "gruneisen_parameter": 0.18, "slope_cm-1_per_GPa": 1.0, "kinetic_energy_and_motion": "O 91%; bends CO₃ groups"}, {"frequency_cm-1": 673, "symmetry": "Au", "allowed_in": "infrared", "gruneisen_parameter": 0.23, "slope_cm-1_per_GPa": 1.4, "kinetic_energy_and_motion": "O 91%; bends CO₃ groups"}, {"frequency_cm-1": 673, "symmetry": "Ag", "allowed_in": "Raman", "gruneisen_parameter": 0.24, "slope_cm-1_per_GPa": 1.4, "kinetic_energy_and_motion": "O 91%; bends CO₃ groups"}, {"frequency_cm-1": 742, "symmetry": "Bu", "allowed_in": "infrared", "gruneisen_parameter": 0.36, "slope_cm-1_per_GPa": 2.4, "kinetic_energy_and_motion": "O 93%; bends CO₃ groups"}, {"frequency_cm-1": 743, "symmetry": "Bg", "allowed_in": "Raman", "gruneisen_parameter": 0.36, "slope_cm-1_per_GPa": 2.4, "kinetic_energy_and_motion": "O 93%; bends CO₃ groups"}, {"frequency_cm-1": 743, "symmetry": "Bu", "allowed_in": "infrared", "gruneisen_parameter": 0.36, "slope_cm-1_per_GPa": 2.4, "kinetic_energy_and_motion": "O 93%; bends CO₃ groups"}, {"frequency_cm-1": 744, "symmetry": "Au", "allowed_in": "infrared", "gruneisen_parameter": 0.37, "slope_cm-1_per_GPa": 2.4, "kinetic_energy_and_motion": "O 93%; bends CO₃ groups"}, {"frequency_cm-1": 744, "symmetry": "Ag", "allowed_in": "Raman", "gruneisen_parameter": 0.37, "slope_cm-1_per_GPa": 2.4, "kinetic_energy_and_motion": "O 93%; bends CO₃ groups"}, {"frequency_cm-1": 745, "symmetry": "Bg", "allowed_in": "Raman", "gruneisen_parameter": 0.38, "slope_cm-1_per_GPa": 2.5, "kinetic_energy_and_motion": "O 94%; bends CO₃ groups"}, {"frequency_cm-1": 846, "symmetry": "Bu", "allowed_in": "infrared", "gruneisen_parameter": -0.09, "slope_cm-1_per_GPa": -0.6, "kinetic_energy_and_motion": "C 78%, O 22%; bends CO₃ groups"}, {"frequency_cm-1": 846, "symmetry": "Bg", "allowed_in": "Raman", "gruneisen_parameter": -0.09, "slope_cm-1_per_GPa": -0.6, "kinetic_energy_and_motion": "C 78%, O 22%; bends CO₃ groups"}, {"frequency_cm-1": 846, "symmetry": "Au", "allowed_in": "infrared", "gruneisen_parameter": -0.09, "slope_cm-1_per_GPa": -0.6, "kinetic_energy_and_motion": "C 78%, O 22%; bends CO₃ groups"}, {"frequency_cm-1": 846, "symmetry": "Ag", "allowed_in": "Raman", "gruneisen_parameter": -0.09, "slope_cm-1_per_GPa": -0.6, "kinetic_energy_and_motion": "C 78%, O 22%; bends CO₃ groups"}, {"frequency_cm-1": 851, "symmetry": "Bg", "allowed_in": "Raman", "gruneisen_parameter": -0.07, "slope_cm-1_per_GPa": -0.5, "kinetic_energy_and_motion": "C 77%, O 23%; bends CO₃ groups"}, {"frequency_cm-1": 851, "symmetry": "Bu", "allowed_in": "infrared", "gruneisen_parameter": -0.07, "slope_cm-1_per_GPa": -0.5, "kinetic_energy_and_motion": "C 77%, O 23%; bends CO₃ groups"}, {"frequency_cm-1": 1097, "symmetry": "Ag", "allowed_in": "Raman", "gruneisen_parameter": 0.32, "slope_cm-1_per_GPa": 3.1, "kinetic_energy_and_motion": "O 100%; stretches C–O symmetrically"}, {"frequency_cm-1": 1097, "symmetry": "Au", "allowed_in": "infrared", "gruneisen_parameter": 0.32, "slope_cm-1_per_GPa": 3.1, "kinetic_energy_and_motion": "O 100%; stretches C–O symmetrically"}, {"frequency_cm-1": 1098, "symmetry": "Bu", "allowed_in": "infrared", "gruneisen_parameter": 0.32, "slope_cm-1_per_GPa": 3.1, "kinetic_energy_and_motion": "O 100%; stretches C–O symmetrically"}, {"frequency_cm-1": 1098, "symmetry": "Bg", "allowed_in": "Raman", "gruneisen_parameter": 0.32, "slope_cm-1_per_GPa": 3.1, "kinetic_energy_and_motion": "O 100%; stretches C–O symmetrically"}, {"frequency_cm-1": 1099, "symmetry": "Au", "allowed_in": "infrared", "gruneisen_parameter": 0.32, "slope_cm-1_per_GPa": 3.1, "kinetic_energy_and_motion": "O 100%; stretches C–O symmetrically"}, {"frequency_cm-1": 1099, "symmetry": "Ag", "allowed_in": "Raman", "gruneisen_parameter": 0.32, "slope_cm-1_per_GPa": 3.1, "kinetic_energy_and_motion": "O 100%; stretches C–O symmetrically"}, {"frequency_cm-1": 1430, "symmetry": "Bg", "allowed_in": "Raman", "gruneisen_parameter": 0.4, "slope_cm-1_per_GPa": 5.0, "kinetic_energy_and_motion": "C 75%, O 25%; stretches C–O antisymmetrically"}, {"frequency_cm-1": 1430, "symmetry": "Bu", "allowed_in": "infrared", "gruneisen_parameter": 0.4, "slope_cm-1_per_GPa": 5.0, "kinetic_energy_and_motion": "C 75%, O 25%; stretches C–O antisymmetrically"}, {"frequency_cm-1": 1431, "symmetry": "Au", "allowed_in": "infrared", "gruneisen_parameter": 0.39, "slope_cm-1_per_GPa": 4.8, "kinetic_energy_and_motion": "C 74%, O 26%; stretches C–O antisymmetrically"}, {"frequency_cm-1": 1431, "symmetry": "Ag", "allowed_in": "Raman", "gruneisen_parameter": 0.38, "slope_cm-1_per_GPa": 4.8, "kinetic_energy_and_motion": "C 74%, O 26%; stretches C–O antisymmetrically"}, {"frequency_cm-1": 1438, "symmetry": "Au", "allowed_in": "infrared", "gruneisen_parameter": 0.29, "slope_cm-1_per_GPa": 3.6, "kinetic_energy_and_motion": "C 72%, O 28%; stretches C–O antisymmetrically"}, {"frequency_cm-1": 1438, "symmetry": "Ag", "allowed_in": "Raman", "gruneisen_parameter": 0.29, "slope_cm-1_per_GPa": 3.6, "kinetic_energy_and_motion": "C 72%, O 28%; stretches C–O antisymmetrically"}, {"frequency_cm-1": 1470, "symmetry": "Bu", "allowed_in": "infrared", "gruneisen_parameter": 0.3, "slope_cm-1_per_GPa": 3.8, "kinetic_energy_and_motion": "C 72%, O 28%; stretches C–O antisymmetrically"}, {"frequency_cm-1": 1471, "symmetry": "Bg", "allowed_in": "Raman", "gruneisen_parameter": 0.29, "slope_cm-1_per_GPa": 3.8, "kinetic_energy_and_motion": "C 72%, O 28%; stretches C–O antisymmetrically"}, {"frequency_cm-1": 1472, "symmetry": "Ag", "allowed_in": "Raman", "gruneisen_parameter": 0.29, "slope_cm-1_per_GPa": 3.7, "kinetic_energy_and_motion": "C 72%, O 28%; stretches C–O antisymmetrically"}, {"frequency_cm-1": 1472, "symmetry": "Au", "allowed_in": "infrared", "gruneisen_parameter": 0.29, "slope_cm-1_per_GPa": 3.7, "kinetic_energy_and_motion": "C 72%, O 28%; stretches C–O antisymmetrically"}, {"frequency_cm-1": 1476, "symmetry": "Bu", "allowed_in": "infrared", "gruneisen_parameter": 0.41, "slope_cm-1_per_GPa": 5.3, "kinetic_energy_and_motion": "C 73%, O 27%; stretches C–O antisymmetrically"}, {"frequency_cm-1": 1567, "symmetry": "Bg", "allowed_in": "Raman", "gruneisen_parameter": 0.4, "slope_cm-1_per_GPa": 5.5, "kinetic_energy_and_motion": "C 71%, O 29%; stretches C–O antisymmetrically"}], "bulk_modulus_GPa": 115, "percent_change_of_axes_for_1_percent_of_volume": {"a": 0.42, "b": 0.41, "c": 0.19}}, "structure": {"cell": {"a": 12.234, "b": 7.064, "c": 16.494, "beta": 104.3}, "sites": [["La", "8f", 0.0518, 0.0871, 0.4051], ["La", "8f", 0.1136, 0.4185, 0.5969], ["La", "8f", 0.2164, 0.419, 0.9055], ["C", "4e", 0, 0.804, 0.25], ["C", "8f", 0.1931, 0.223, 0.2498], ["O", "4e", 0, 0.9851, 0.25], ["O", "8f", 0.0235, 0.2838, 0.8205], ["O", "8f", 0.0667, 0.4157, 0.4475], ["O", "8f", 0.103, 0.0815, 0.559], ["O", "8f", 0.1248, 0.2682, 0.1799], ["O", "8f", 0.1743, 0.2658, 0.321], ["O", "8f", 0.2168, 0.3677, 0.7514], ["O", "8f", 0.2296, 0.0844, 0.9408]], "relaxed_in": "r²SCAN", "starting_structure": "a calculated one from the Materials Project"}, "ground_state": {"method": "r²SCAN", "program": "dft", "energy_above_hull_meV_per_atom": 0, "magnetic_order": "none"}, "notes_on_the_results": {"notes": ["A separate calculation of its harmonic spectrum, by frozen waves, found no imaginary mode at its own wavevectors."]}, "run_times": {"this_property": ["r²SCAN relaxation in a fixed cell, 7 runs (48 atoms, 64 k-points): from 56 s to 1.8 min (both of those: 6 steps) on 16 vCPUs (AMD EPYC), summing to 9.0 min.", "r²SCAN DFPT Γ-point phonons with their ground state, 3 runs (48 atoms, 15 k-points): 2.7 to 4.1 min each on 16 vCPUs (Intel Xeon), summing to 10 min.", "Together these used 5.1 vCPU-hours."]}}